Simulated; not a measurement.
{"formula": "C12H21F2NO3S", "space_group": "P2_1", "property": "orbital make-up of the electronic states", "method": {"name": "r²SCAN+rVV10, with Löwdin's projections of the states", "program": "our DFT code", "known_error": "In our tests on 61 crystals, our DFT code and VASP agreed within 0.05 eV on a centre and 1 point on a share nine times in ten, but another choice of orbitals often changes a share by 10 to 60% of itself, and typically moves a centre by 0.1 eV, or by 0.3 for an early metal's d and 0.7 for a metal's p."}, "notes": ["Our DFT code projects the states on free atoms' orbitals, made orthogonal by Löwdin's method, and our own script averages over energy, so counts and shares are approximate.", "A shell's centre is the mean energy of the middle 80% of its filled states, over all its element's atoms, and its marks are the means around their 10% and 90% points. Its count includes its share of the bonds, so a formally empty shell has one too.", "Energies are from the valence-band top, and states are counted down to −12 eV. A shell may have gaps between its marks, so its centre is a mean and needn't be a level. Weight in a distant band can pull a mark far out, and the centre too.", "The shares of the highest filled and the lowest empty state are means over any states that are degenerate with them. Those within 0.3 eV can differ, since a flatter band nearby can outweigh that state.", "The rest of the states lies in shells that aren't named, such as most elements' outer s, or in no orbital, as between the atoms.", "The remaining notes are on the crystal's structure and ground state.", "In a crystal of molecules, the gap in r²SCAN+rVV10 was typically 35 to 45% narrower than by G₀W₀ in our tests."], "caution": "Some of these results are doubtful; see the notes after them.", "structure": {"cell": {"a": 9.11, "b": 9.352, "c": 9.154, "beta": 113.98}, "sites": [["C", "2a", 0.0061, 0, 0.2332], ["C", "2a", 0.0137, 0.1455, 0.1579], ["C", "2a", 0.0957, 0.1414, 0.0453], ["C", "2a", 0.1548, 0.5325, 0.3671], ["C", "2a", 0.1606, 0.6931, 0.9288], ["C", "2a", 0.1699, 0.9322, 0.3224], ["C", "2a", 0.2145, 0.2295, 0.0568], ["C", "2a", 0.2799, 0.4815, 0.5271], ["C", "2a", 0.3478, 0.873, 0.9338], ["C", "2a", 0.3555, 0.98, 0.8141], ["C", "2a", 0.3769, 0.6041, 0.631], ["C", "2a", 0.3889, 0.3689, 0.5025], ["H", "2a", 0.0524, 0.0619, 0.9506], ["H", "2a", 0.0646, 0.4252, 0.8613], ["H", "2a", 0.0742, 0.221, 0.2545], ["H", "2a", 0.0147, 0.5849, 0.5646], ["H", "2a", 0.0755, 0.4452, 0.3027], ["H", "2a", 0.0805, 0.6189, 0.3803], ["H", "2a", 0.1659, 0.8433, 0.3983], ["H", "2a", 0.2163, 0.5722, 0.2942], ["H", "2a", 0.2594, 0.3102, 0.1498], ["H", "2a", 0.2702, 0.2249, 0.9724], ["H", "2a", 0.2624, 0.0615, 0.7881], ["H", "2a", 0.2986, 0.686, 0.6454], ["H", "2a", 0.3193, 0.2784, 0.4344], ["H", "2a", 0.3374, 0.9279, 0.7014], ["H", "2a", 0.3718, 0.9212, 0.0498], ["H", "2a", 0.4304, 0.7836, 0.9518], ["H", "2a", 0.4586, 0.5671, 0.7496], ["H", "2a", 0.4504, 0.6515, 0.5746], ["H", "2a", 0.4529, 0.4171, 0.4366], ["H", "2a", 0.478, 0.3294, 0.6165], ["H", "2a", 0.4727, 0.0324, 0.8604], ["O", "2a", 0.0748, 0.2747, 0.5241], ["O", "2a", 0.1849, 0.8172, 0.8709], ["O", "2a", 0.2625, 0.625, 0.0337], ["N", "2a", 0.0751, 0.5203, 0.6606], ["S", "2a", 0.1804, 0.3839, 0.6385], ["F", "2a", 0.2303, 0.8828, 0.2174], ["F", "2a", 0.2767, 0.0311, 0.418]], "relaxed_in": "r²SCAN+rVV10", "starting_structure": "a measured one from the Crystallography Open Database"}, "values": {"filled_shells": {"C 2p": {"electrons_per_atom": 2.8, "centre_eV": -4.71, "lower_mark_eV": -8.4, "upper_mark_eV": -1.9}, "H 1s": {"electrons_per_atom": 0.7, "centre_eV": -4.82, "lower_mark_eV": -9.3, "upper_mark_eV": -2.5}, "O 2p": {"electrons_per_atom": 4.6, "centre_eV": -3.37, "lower_mark_eV": -7.4, "upper_mark_eV": -0.5}, "N 2p": {"electrons_per_atom": 4.0, "centre_eV": -4.56, "lower_mark_eV": -10.2, "upper_mark_eV": -0.6}, "S 3p": {"electrons_per_atom": 2.7, "centre_eV": -4.47, "lower_mark_eV": -8.6, "upper_mark_eV": -0.2}, "F 2p": {"electrons_per_atom": 5.2, "centre_eV": -5.54, "lower_mark_eV": -8.6, "upper_mark_eV": -3.3}}, "shares_within_0.3_eV_of_the_valence_band_top_percent": {"O 2p": 49, "S 3p": 21, "C 2p": 13, "H 1s": 4, "N 2p": 2, "the rest": 10}, "shares_within_0.3_eV_of_the_conduction_band_bottom_percent": {"C 2p": 74, "O 2p": 13, "H 1s": 3, "S 3p": 1, "the rest": 9}, "shares_of_the_highest_filled_state_percent": {"O 2p": 51, "S 3p": 20, "C 2p": 14, "H 1s": 4, "N 2p": 1, "the rest": 10}, "shares_of_the_lowest_empty_state_percent": {"C 2p": 74, "O 2p": 12, "H 1s": 3, "S 3p": 1, "F 2p": 1, "the rest": 8}}, "ground_state": {"method": "r²SCAN+rVV10", "program": "our DFT code", "energy_above_hull_meV_per_atom": 205, "magnetic_order": "none"}, "notes_on_the_results": {"notes": ["What a shell has below the lowest energy that is counted, as in the 2s bands of N, O and F, is left out, so its count can be short. That limit may run through a band here, so the marks and centres of N 2p may depend on it.", "The remaining notes are on the crystal's structure and ground state.", "Its volume ends 6% smaller than in the measured structure from which it began. The calculation leaves out thermal and zero-point expansion."]}, "run_times": {"this_property": ["Our DFT code, r²SCAN+rVV10 single point with density of states (80 atoms, 3×3×3 k-mesh, 294-point k-mesh for the density of states): 3.8 min on 16 vCPUs (AMD EPYC)."]}}